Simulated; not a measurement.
{"formula": "Cu6ZnO8", "space_group": "Fm-3m", "property": "magnetic moments under pressure", "method": {"name": "r²SCAN, from cells of slightly less and more volume with the shape and atoms relaxed, at 0 K", "program": "dft", "known_error": "In our tests of r²SCAN on three strongly magnetic metals, the net moment's fall with pressure was within 12% of the measured one in two of them, but three times too small in YFe₂, and in 29 crystals whose d ln m/d ln V was 1 or more, another meta-GGA found no magnetic order in half, and typically differed by a factor of two in the rest."}, "notes": ["The remaining notes are on the crystal's structure and ground state.", "Without a U, r²SCAN can turn an insulating oxide or halide with moments into a metal.", "r²SCAN can give a metal moments that are too large, or that the real one lacks, and can choose the wrong order."], "caution": "The crystal's structure or ground state is in some doubt; see the notes after the results.", "values": {"log_moment_slope_with_log_volume": 0.63, "hydrostatic_bulk_modulus_GPa": 152}, "structure": {"cell": {"a": 9.012}, "sites": [["Cu", "24d", 0, 0.25, 0.25], ["Zn", "4a", 0, 0, 0], ["O", "32f", 0.1417, 0.1417, 0.1417]], "relaxed_in": "r²SCAN", "starting_structure": "a calculated one, made by putting other elements into a structure from the Materials Project or the Crystallography Open Database and relaxing it with the learned potential PET-OMat"}, "ground_state": {"method": "r²SCAN", "program": "dft", "energy_above_hull_meV_per_atom": 46, "magnetic_order": "ferrimagnetic", "kind_of_order_is_decided_in_this_method": false}, "notes_on_the_results": {"notes": ["With 2% less and more volume (steps of 0.02 in ln V), and the shape and atoms relaxed, in the same magnetic order, the pressure changes by +3.18 and −2.90 GPa, which is a bulk modulus of 152 GPa.", "The integral of the spin density's size, which is 0.22 μB per atom, changes by −1.31% when squeezed and by +1.21% when stretched, so d ln m/d ln V is 0.63. The net moment changes by −0.017 and +0.014 μB per formula unit.", "The remaining notes are on the crystal's structure and ground state.", "The magnetic order is undecided, since the lowest states are too close to rank with confidence.", "In its magnetic order, a distortion strains the crystal by up to 0.7% and shifts atoms by up to 0.03 Å, which is averaged out in the structure that is given."]}, "run_times": {"this_property": ["r²SCAN relaxation in a fixed cell, 6 runs (15 atoms, 8×8×8 k-mesh, spin-polarised): from 27 s (1 step) to 56 s (5 steps) on 16 vCPUs (AMD EPYC), summing to 4.0 min."]}}